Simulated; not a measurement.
{"formula": "SrZnNiF6", "space_group": "P-31c", "property": "orbital make-up of the electronic states", "method": {"name": "r²SCAN+U (U = 2.4 eV on Ni), with Löwdin's projections of the states", "program": "our DFT code", "known_error": "In our tests on eleven compounds of Cr to Ni, VASP's U, which acts on other orbitals than our DFT code's, gave the d states 1 to 9 points more of the valence edge, in one made the lowest empty state another band's, and moved the d states' centre up by up to 0.4 eV and the anion's p down by up to 0.6 in the five where those were compared, while another choice of orbitals often changes a share by 10 to 60% of itself."}, "notes": ["Our DFT code projects the states on free atoms' orbitals, made orthogonal by Löwdin's method, and our own script averages over energy, so counts and shares are approximate.", "A shell's centre is the mean energy of the middle 80% of its filled states, over all its element's atoms, and its marks are the means around their 10% and 90% points. Its count includes its share of the bonds, so a formally empty shell has one too.", "What a shell has below the lowest energy that is counted, as in the 2s bands of N, O and F, is left out, so its count can be short.", "In our tests against measurement (in arXiv:1505.05245 and arXiv:2007.11150), r²SCAN put the d states of Zn and Cd 1.6 to 3.2 eV too high.", "Energies are from the valence-band top, and states are counted down to −12 eV, or −17 for Zn 3d. A shell may have gaps between its marks, so its centre is a mean and needn't be a level. Weight in a distant band can pull a mark far out, and the centre too.", "The U lowers the filled states of the shell that it acts on and raises the empty ones, so these figures depend on its size.", "The shares of the highest filled and the lowest empty state are means over any states that are degenerate with them. Those within 0.3 eV can differ, since a flatter band nearby can outweigh that state.", "The rest of the states lies in shells that aren't named, such as most elements' outer s, or in no orbital, as between the atoms. At the lowest empty state it is so large that the named shells are a poor description. Most metals' empty p shells aren't projected on, so their neighbours' counts and shares take in part of that weight.", "The empty d shell of Sr is projected on for the shares, and not for the counts.", "The d shell of Sr is wide enough to take in part of the neighbours' states, so its weight in the filled states can be too high.", "The remaining notes are on the crystal's structure and ground state.", "In our tests on five chlorides and bromides, the gap in r²SCAN with a U was up to 1.5 eV too narrow. We have tested no fluoride, whose gap may be several eV too narrow.", "r²SCAN+U can choose the wrong magnetic order, or give one to a crystal that really has none."], "caution": "The crystal's structure or ground state is in some doubt; see the notes after the results.", "structure": {"cell": {"a": 5.279, "c": 10.448}, "sites": [["Sr", "2b", 0, 0, 0], ["Zn", "2c", "1/3", "2/3", 0.25], ["Ni", "2d", "2/3", "1/3", 0.25], ["F", "12i", 0.0031, 0.3658, 0.6434]], "relaxed_in": "r²SCAN+U (U = 2.4 eV on Ni)", "starting_structure": "a calculated one from the Alexandria database"}, "values": {"filled_shells": {"Zn 3d": {"electrons_per_atom": 10.0, "centre_eV": -2.96, "lower_mark_eV": -4.5, "upper_mark_eV": -0.8}, "Ni 3d": {"electrons_per_atom": 8.1, "centre_eV": -1.35, "lower_mark_eV": -4.5, "upper_mark_eV": -0.1}, "F 2p": {"electrons_per_atom": 5.8, "centre_eV": -2.73, "lower_mark_eV": -4.5, "upper_mark_eV": -0.9}}, "shares_within_0.3_eV_of_the_valence_band_top_percent": {"Ni 3d": 63, "F 2p": 32, "Zn 3d": 4, "the rest": 1}, "shares_within_0.3_eV_of_the_conduction_band_bottom_percent": {"Ni 3d": 87, "F 2p": 8, "Sr 4d": 1, "the rest": 4}, "shares_of_the_highest_filled_state_percent": {"Ni 3d": 71, "F 2p": 25, "Zn 3d": 3}, "shares_of_the_lowest_empty_state_percent": {"F 2p": 3, "the rest": 97}, "other_spins_edge_below_the_valence_band_top_eV": 0.08, "other_spins_edge_above_the_conduction_band_bottom_eV": 0.08, "top_and_bottom_have_opposite_spins": true}, "ground_state": {"method": "r²SCAN+U", "program": "our DFT code", "energy_above_hull_meV_per_atom": 13, "magnetic_order": "ferromagnetic", "kind_of_order_is_decided_in_this_method": false}, "notes_on_the_results": {"notes": ["The remaining notes are on the crystal's structure and ground state.", "The magnetic order is undecided, since the lowest states are too close to rank with confidence.", "The gap depends on the order: in r²SCAN+U and on the same k-points, another state, with opposed spins and no net moment, has a gap that is 0.05 eV wider."]}, "run_times": {"this_property": ["Our DFT code, r²SCAN+U single point with density of states, 2 runs (18 atoms, 108 k-points, 864-point k-mesh for the density of states, spin-polarised): 34 to 38 s each on 16 vCPUs (AMD EPYC).", "Of these, the runs added for the analysis of the shells (methods run: r²SCAN+U) used 10 vCPU-minutes.", "Of these, the runs added for the analysis of the band edges (methods run: r²SCAN+U) used 9.1 vCPU-minutes.", "A calculation may also rest on runs that weren't added for it."]}}